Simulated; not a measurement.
{"what": "The passage of one P atom through monolayer h-BN with a four-atom hole (one B and its three neighbours).", "series": ["Non-metal atoms through monolayer h-BN with a four-atom hole (one B and its three neighbours) (the atom changes)", "P atoms through openings in monolayer h-BN (the opening changes)"], "method": "Plane-wave PAW DFT in VASP 6.6.1, with Gaussian smearing of 0.01 eV, and a correction of the energy for the cell's dipole. Structures, and every value that names no other method, are from r²SCAN+rVV10 on Γ alone, at its own lattice constant. Structures, paths and vibrations are on quicker settings (450 eV, coarser grids and softer datasets), and the values under energies are single points at 500 eV. At each minimum and top the next lower total moment was tried too. So was the next higher, if the free guest and the empty sheet have that much, if moments were opposed, or if the gap for turning a spin was under 1.2 eV. Where a low-lying state had two or more unpaired electrons on separate atoms, one start with those opposed was tried as well. The values of HSE06+D3(BJ), rev-vdW-DF2, RPBE+D3(0) are single points at those structures, from r²SCAN+rVV10's lowest spin state and any of another total within 0.4 eV, and not their own minima or saddles. D3 is added by the library dftd3, with no three-body term. The periodic cell is neutral, with one guest, and the sheet free-standing, with no substrate or field. Spin is collinear, with no spin–orbit coupling. Energies are static, with no zero-point or thermal terms, except where they say so.", "search": "The learned potential PET-MAD-S 1.6 proposed the structures: it dropped the atom on up to ten spots of each face (or of one, where they're alike) and put it at 16 random places in the sheet, all within 3.1 Å of the defect's middle, and relaxed 3 ways through, of which 1 had its minima relaxed in DFT. The minima and tops given here were then relaxed in r²SCAN+rVV10, with every atom free and the cell fixed, by our own optimiser. A hop's images were roughly relaxed across it, each with a spring to its proposed place, and its saddle was then converged with no spring. A saddle's order was tested only in the guest's own vibrations. The atom was also dropped into the widest channel in r²SCAN+rVV10 itself, and straight over the potential's best landing if that lay within the sheet and no other drop had reached it. The potential disfavours an unbonded atom, so DFT also tried it in the widest straight channel, which promised no lower way. The path is the lowest over all those hops, which may be joined through copies by symmetry. Hops that looked far lower than the highest weren't climbed. No path was tried on which the atom stays behind in place of one of the sheet's, or carries one away, so a lower route may exist.", "lab_check": "This kind missed its only measured barrier: r²SCAN+rVV10 gives 4.2 eV for H through flat graphene, four times the 1.0 eV that one lab infers for it (Sun et al., arXiv:1912.09220), perhaps of another process. H's binding to graphene is within 3% of a value inferred from its lifetime on graphite, and Si's bond in graphene's vacancy within 4% of its imaged length. Six of seven observed sites or moments are right. The exception is H on h-BN, which is seen on B in a thin film, and here rests unbonded. Nothing is checked for the chalcogenides, or for a barrier at a defect.", "known_errors": "The search can miss a lower path or minimum. Two random cases that were searched again, harder and from another seed, gave the same within 1 meV, which is too few to say how often. The cell's size is still untested for atoms. The other functionals are at the main one's lattice constant, so part of their spread is strain. In graphene and h-BN, RPBE gains about 0.8 eV for each Å by which the sheet's bonds lengthen in all, which can be most of a low barrier, and rev-vdW-DF2 a third of that. ", "definitions": "A minimum counts if the guest has pulled none of the sheet's atoms from its place and lies within 3.9 Å of the defect's axis, or else only where no other was found. A landing is the lowest such one that an atom dropped from that side relaxed into, which can lie within the sheet, or any lower one on the paths at over 0.5 Å from the middle on that side, if the way from there has the same top. A barrier is the path's top over that landing, so it leaves out the energy to get away again afterwards. The binding energy is the free atom's and the empty sheet's, less that of the deepest minimum that counts, which needn't lie on the path. A height is over the sheet's middle plane, as that lies about the atom. ", "empty_sheet": {"cell": "B35N33", "lattice_constant_A": 2.498, "faces_are_alike": true, "widest_straight_channel_radius_to_the_nuclei_A": 2.34, "buckling_A": 0.0, "cell_moment_muB": 0, "gap_between_the_cells_levels_at_Γ_eV": {"r²SCAN+rVV10": 4.22, "HSE06+D3(BJ)": 4.97}, "about": "It was relaxed from the lowest form that an earlier search, in our DFT code, had found from starts near the plain cut. One whose atoms have hopped to other sites could be lower.", "largest_move_as_the_opening_relaxed_A": 0.27}, "free_atom_moment_muB": {"r²SCAN+rVV10": 3.0, "HSE06+D3(BJ)": 3.0, "rev-vdW-DF2": 3.0, "RPBE+D3(0)": 3.0}, "outcome": "There is no barrier to give, as no path gave a reliable top. The roughly relaxed images of a path with no reliable top rise to about 1.3 eV over the upper landing, in r²SCAN+rVV10 on the quicker settings, though they may have skipped a higher point, or lie over a lower way.", "energies": {"binding_energy_eV": {"r²SCAN+rVV10": 3.58, "HSE06+D3(BJ)": 3.64, "rev-vdW-DF2": 3.43, "RPBE+D3(0)": 3.16}, "deepest_minimum_over_an_adatom_on_the_perfect_sheet_eV": {"r²SCAN+rVV10": -3.44, "HSE06+D3(BJ)": -3.48, "rev-vdW-DF2": -3.27, "RPBE+D3(0)": -3.02}}, "agreement": {"binding_energy": "The 4 functionals span 0.48 eV (13% of r²SCAN+rVV10's value), and agree on the sign."}, "landing_from_above": {"height_A": 1.34, "nearest_neighbours_A": {"B": [1.9, 1.9]}, "moment_in_the_guest's_paw_sphere_muB": 0.36, "guest_bader_charge_e": -0.37, "largest_move_of_a_sheet_atom_A": 0.6, "sheet_bonds_opened": ["B–B from 2.00 to 2.67 Å"], "cell_moment_muB": {"r²SCAN+rVV10": 1.0, "HSE06+D3(BJ)": 1.0, "rev-vdW-DF2": 1.0, "RPBE+D3(0)": 1.0}, "gap_between_the_cells_levels_at_Γ_eV": {"r²SCAN+rVV10": 1.8, "HSE06+D3(BJ)": 2.45}}, "held_in_the_widest_channel": {"about": "In r²SCAN+rVV10 on the quicker settings, with the atom held at the height at which that is narrowest, and all else roughly relaxed on a spring. It needn't be a minimum or a saddle.", "over_the_free_atom_eV": -0.45}, "path": {"about": "From above to below, in r²SCAN+rVV10 on the quicker settings. Energies count from the landing from above, and the images' include the smearing's entropy. Images are only roughly relaxed, on springs, and can lie a few per cent over a saddle. Of two humps in a hop that mirror each other only one was climbed.", "steps": [{"minimum_eV": 0.0, "height_A": 1.34, "nearest_neighbours_A": {"B": [1.9, 1.9]}}, {"hop": "it gave no reliable top"}, {"minimum_eV": 0.0, "height_A": -1.34, "nearest_neighbours_A": {"B": [1.9, 1.9]}}], "crosses_this_far_from_the_axis_A": 0.9}, "structures": {"about": "Cartesian positions in Å, from r²SCAN+rVV10, of the guest and then of 24 of the sheet's atoms about its way.", "cell": [[14.99, 0.0, 0.0], [-7.495, 12.982, 0.0], [0.0, 0.0, 14.0]], "empty": ["B -1.00 2.12 0.00", "B -2.47 4.29 0.00", "N -1.22 3.57 0.00", "B 1.34 -1.93 0.00", "N 2.48 -2.84 0.00", "B 2.34 -0.20 0.00", "N 3.70 -0.73 0.00", "B 1.00 2.12 0.00", "N 2.26 1.31 0.00", "B 0.00 4.33 0.00", "N 1.22 3.57 0.00", "B 3.75 -2.17 0.00", "B 3.61 2.08 0.00", "B 2.47 4.29 0.00", "N 3.70 3.55 0.00", "N -3.70 -0.73 0.00", "B -3.75 -2.17 0.00", "N -2.48 -2.84 0.00", "B -2.34 -0.20 0.00", "B -3.61 2.08 0.00", "N -2.26 1.30 0.00", "N -3.70 3.55 0.00", "B -1.34 -1.93 0.00", "N 0.00 -2.61 0.00"], "landing_from_above": ["P 0.00 1.25 1.55", "B -1.33 2.10 0.50", "B -2.50 4.30 0.12", "N -1.27 3.55 0.31", "B 1.35 -1.91 0.02", "N 2.49 -2.83 -0.01", "B 2.43 -0.18 0.01", "N 3.75 -0.74 -0.11", "B 1.33 2.10 0.50", "N 2.47 1.32 0.07", "B 0.00 4.27 0.30", "N 1.27 3.55 0.31", "B 3.78 -2.18 -0.07", "B 3.72 2.10 -0.05", "B 2.50 4.30 0.12", "N 3.74 3.57 0.01", "N -3.75 -0.74 -0.11", "B -3.78 -2.18 -0.07", "N -2.49 -2.83 -0.01", "B -2.44 -0.18 0.01", "B -3.72 2.10 -0.05", "N -2.47 1.32 0.07", "N -3.74 3.57 0.01", "B -1.35 -1.91 0.02", "N 0.00 -2.58 0.03"]}, "run_times": ["r²SCAN+rVV10 relaxations of the perfect sheet's unit in VASP, at eight lattice constants (2 atoms): 412 s on 8 vCPUs (AMD EPYC).", "r²SCAN+rVV10 relaxation in VASP, with any trials of other spin states, 5 runs (68 to 69 atoms): 303 to 3,499 s each on 16 vCPUs (AMD EPYC, Intel Xeon).", "a search for resting places and paths, by the learned potential PET-MAD-S 1.6 (69 atoms): 226 s on 8 vCPUs (AMD EPYC).", "r²SCAN+rVV10 relaxation of one image across its path, in VASP, 23 runs (69 atoms): 558 to 4,915 s each on 16 vCPUs (AMD EPYC, Intel Xeon).", "r²SCAN+rVV10 search for a saddle in VASP, which didn't settle, 3 runs (69 atoms): 15,120 to 17,838 s each on 16 vCPUs (AMD EPYC, Intel Xeon).", "single points in VASP, with any trials of other spin states, by r²SCAN+rVV10, rev-vdW-DF2, RPBE+D3(0), 2 runs (68 to 69 atoms): 422 to 1,441 s each on 16 vCPUs (AMD EPYC).", "single points in VASP, with any trials of other spin states, by r²SCAN+rVV10, HSE06+D3(BJ), 2 runs (68 to 69 atoms): 208 to 788 s each on 32 vCPUs (AMD EPYC, Intel Xeon).", "single points in VASP, with any trials of other spin states, by r²SCAN+rVV10, rev-vdW-DF2, RPBE+D3(0) (1 atoms): 434 s on 8 vCPUs (AMD EPYC).", "single points in VASP, with any trials of other spin states, by r²SCAN+rVV10, HSE06+D3(BJ) (1 atoms): 282 s on 8 vCPUs (AMD EPYC).", "single points in VASP, with any trials of other spin states, by r²SCAN+rVV10 (1 atoms): 112 s on 8 vCPUs (AMD EPYC)."]}